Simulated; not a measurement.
{"film": "amorphous CaMgSi₂O₆", "guest": "Ru", "charge": "0", "method": "Plane-wave PAW DFT in our DFT code, at Γ, in fixed periodic cells with one added atom of the guest. Many starts were proposed by a learned potential, and r²SCAN found every structure here, with a cutoff of 330 eV, coarse grids and a held total spin. Energies are single points at those structures, with a free spin and the program's search for lower electronic states, in r²SCAN, r²SCAN+rVV10 and PBEsol at 570 eV, and in HSE06 and DD-PBE0 at 510 eV. (The cutoffs are smooth, and the program's warnings quote their upper ends, 10% higher.) Another method may prefer another site, spin or path than r²SCAN's. DD-PBE0 is PBE0 with 1/ε∞ of exact exchange, here 0.38. A full shell with a wide gap was tested for a magnetic state only in r²SCAN. There is no spin–orbit coupling, and no thermal or zero-point term. A cell's highest filled and lowest empty Kohn–Sham levels are given where they lie at the guest, shifted for its images, which can put them outside the gap.", "cells": "The film is modelled by 6 periodic cells, with no surface, which were chosen from 8 for a low energy, a wide gap and few dangling bonds. First the learned potential PET-MAD-S 1.6 quenched them from the melt at a median rate of about 70 K/ps, with springs to keep hot anions from pairing. r²SCAN, in an earlier build of our DFT code, then aged each by keeping whichever of over 100 local disturbances lowered it, and r²SCAN+rVV10 relaxed it to zero stress. This record uses 2 of them.", "check_against_measurements": "This film and charge haven't been checked. In the method's main check, which it missed, singly charged ions' barriers in SiO₂ and As₂Se₃ were about a quarter too low. Six looser comparisons were from 56% too low to 31% too high, and four disputed or doubtful measurements were missed by factors of 2 to 9.", "known_errors": "Cells' barriers scatter by a median 21% of their mean. A missed chain leaves a barrier too high, and a missed site too low. Searched twice as hard from another seed, 11 barriers under 2.8 eV moved by a mean of 7% (37% at worst). Higher ones are usually too high: 11 moved by a mean of 12% (39% at worst), mostly downwards. The RPA, at r²SCAN's structures, differed from 113 full shells' barriers by a mean of 4%, and VASP's r²SCAN from 14 barriers by 1%. In cells four times as large, 9 barriers at charge +1 moved by a mean of 1.4%, and 3 other saddles weren't found again. Real films have rarer and deeper traps, and other defects, than a few small cells do.", "film_alone": {"atoms_in_a_cell": {"Ca": 11, "Mg": 11, "O": 66, "Si": 22}, "density_g_per_cm3": 2.88, "r²SCAN_permittivity_at_Γ_as_a_median_of_three_cells": {"static": 7.91, "optical": 2.63}, "gap_at_Γ_eV": {"r²SCAN": 4.8, "r²SCAN+rVV10": 4.7, "PBEsol": 4.13, "HSE06": 5.9, "DD-PBE0": 7.95}}, "definitions": "A cell's barrier is the highest top on the lowest chain of hops found that takes the guest from its lowest site to a site at least 10 Å away, and counts from the lowest site. The search, in r²SCAN, pulled the guest from the low sites in many directions, ran elastic bands between some of them, converged the saddles that mattered, and relaxed to both sides of each. The other methods were run only at the first site and r²SCAN's one or two highest tops, so they can miss their own highest. It's that atom's own barrier, with no field and no other defect. The charge is the whole cell's, and the barrier has no correction for its images. The film's strain energy is that of its atoms as they stand, with the guest taken away, over the untouched film. Its lasting change compares the last site with the first, each emptied and relaxed. Two of the film's atoms count as bonded up to 0.33 Å over their covalent radii's sum, unless both are Si, Ge, B or P and they share two or more N, O or C neighbours. A bond is listed as broken or made only if their distance also changes by over 0.5 Å, and a metal's contacts with metals, Si or Ge aren't listed.", "this_charge's_mean_energy_over_the_stablest_at_mid-gap_eV": {"HSE06": 1.04}, "methods_spread_percent_of_r²SCAN's": 7, "methods_agree_on_the_cells'_order": true, "rates": {"about": "log₁₀ of the rate a second of such a move, from each method's mean barrier, with an assumed prefactor of 10¹³ a second, no field, and the film and the charge unchanged. An error of 0.2 eV is 1.5 powers of ten at 400 °C.", "100 °C": {"r²SCAN": -20.8, "r²SCAN+rVV10": -20.8, "PBEsol": -18.5, "HSE06": -20.2, "DD-PBE0": -20.4, "r²SCAN's_slowest_and_fastest_cells": [-27.8, -13.8]}, "400 °C": {"r²SCAN": -5.7, "r²SCAN+rVV10": -5.7, "PBEsol": -4.4, "HSE06": -5.4, "DD-PBE0": -5.5, "r²SCAN's_slowest_and_fastest_cells": [-9.6, -1.9]}}, "by_cell": {"cell 2": {"search": "7 paths that a learned potential proposed, 554 pulls (83 of them drawing together atoms of the film that had lost a bond) and 27 bands met 231 sites and 63 converged saddles, in 22,129 force calls, of which the last 7,440 gained little or nothing.", "r²SCAN": {"lowest_site": {"film's_bonds_changed": {"broken": {"Ca–O": 1, "Si–O": 2}, "made": {"Mg–O": 3}}, "neighbours_Å": "O 2.11, O 2.17, Si 2.20, O 2.28", "guest's_Bader_charge_e": 0.09, "cell's_moment_μB": 0.0, "guest's_Hirshfeld_moment_μB": 0.01, "highest_filled_level": {"over_the_film's_valence_edge_eV": 2.19, "share_on_the_guest": 0.78}, "lowest_empty_level": {"over_the_film's_valence_edge_eV": 4.26, "share_on_the_guest": 0.66}, "film's_strain_energy_eV": 5.0}, "highest_top": {"distance_from_the_lowest_site_Å": 3.2, "film's_bonds_changed_since_then": {"broken": {"Ca–O": 1, "Mg–O": 1}, "made": {"Ca–O": 3, "Si–O": 2}}, "neighbours_Å": "O 2.06, O 2.16, Si 2.20, O 2.42, Ca 2.81", "guest's_Bader_charge_e": -0.09, "cell's_moment_μB": 0.0, "guest's_Hirshfeld_moment_μB": 0.03, "highest_filled_level": {"over_the_film's_valence_edge_eV": 2.53, "share_on_the_guest": 0.78}, "lowest_empty_level": {"over_the_film's_valence_edge_eV": 4.06, "share_on_the_guest": 0.6}, "film's_strain_energy_eV": 3.14}, "hops": [{"top_eV": 2.42, "neighbours_at_the_top_Å": "O 1.88, O 2.04, Si 2.29, O 2.45, Mg 2.75", "next_site_eV": 1.24, "neighbours_there_Å": "O 2.15, O 2.17, O 2.25, Mg 2.59, O 2.63, Ca 3.46", "guest_moves_Å": 2.0, "film's_largest_move_Å": 1.6, "lesser_sites_passed": 5}, {"top_eV": 2.21, "neighbours_at_the_top_Å": "O 2.01, O 2.05, O 2.52, Mg 2.54, Mg 3.13", "next_site_eV": 1.3, "neighbours_there_Å": "O 2.01, O 2.03, Si 2.38, O 2.58, O 2.66, Ca 3.12", "guest_moves_Å": 0.6, "film's_largest_move_Å": 1.0, "lesser_sites_passed": 2}, {"top_eV": 3.02, "neighbours_at_the_top_Å": "O 2.06, O 2.16, Si 2.20, O 2.42, Ca 2.81", "next_site_eV": 1.41, "guest_moves_Å": 3.1, "film's_largest_move_Å": 1.8, "lesser_sites_passed": 6}, {"top_eV": 2.24, "neighbours_at_the_top_Å": "O 2.02, O 2.12, O 2.21, Mg 2.82", "next_site_eV": 1.51, "neighbours_there_Å": "O 2.05, O 2.12, O 2.18, Mg 2.54, Ca 2.92", "guest_moves_Å": 2.8, "film's_largest_move_Å": 0.8, "lesser_sites_passed": 2}, {"top_eV": 2.89, "neighbours_at_the_top_Å": "O 2.12, O 2.26, O 2.44, O 2.60, Si 2.65, Ca 3.07", "next_site_eV": 1.86, "neighbours_there_Å": "O 2.13, O 2.20, O 2.29, Si 2.38, O 2.48, Ca 2.80, Ca 3.05", "guest_moves_Å": 1.8, "film's_largest_move_Å": 1.9, "lesser_sites_passed": 5}, {"top_eV": 2.34, "neighbours_at_the_top_Å": "O 2.08, O 2.15, O 2.60, Ca 2.76, Ca 2.88", "next_site_eV": 2.24, "neighbours_there_Å": "O 2.16, O 2.21, O 2.21, O 2.41, Ca 2.60, Ca 2.62", "guest_moves_Å": 1.7, "film's_largest_move_Å": 0.9, "lesser_sites_passed": 1}], "film's_bonds_changed_at_the_end": {"broken": {"Ca–O": 1, "Mg–O": 3}, "made": {"Ca–O": 3, "Mg–O": 1, "Si–O": 2}}, "lasting_change_in_the_film_eV": -0.17}}}, "run_times": ["further relaxations at one charge, in r²SCAN at the searches' cutoff, in our DFT code, 2 runs (111 atoms): 109 to 168 s each on one H100.", "a stretch of the search for hops, in r²SCAN at the searches' cutoff, in our DFT code, 3 runs (111 atoms): 790 to 3,424 s each on one H100.", "single points in r²SCAN, with the search for lower states, in our DFT code, 8 runs (110 to 111 atoms): 47 to 1,785 s each on 8 vCPUs (AMD EPYC, AMD EPYC 9755, Intel Xeon).", "single points in r²SCAN, then r²SCAN+rVV10, then PBEsol, with the search for lower states, in our DFT code, 6 runs (111 atoms): 161 to 2,257 s each on 8 vCPUs (AMD EPYC, AMD EPYC 9755, Intel Xeon).", "single points in HSE06, then DD-PBE0, with the search for lower states, in our DFT code, 6 runs (111 atoms): 40 to 100 s each on one H100.", "relaxations of the film with the guest taken out, in r²SCAN at the searches' cutoff, in our DFT code, 2 runs (110 atoms): 303 to 315 s each on 4 vCPUs (AMD EPYC).", "searches for saddles and their ends with a learned potential, and not DFT, 2 runs (111 atoms): 634 to 641 s each on one shared H100.", "saddles from proposed paths, in r²SCAN at the searches' cutoff, in our DFT code (111 atoms): 279 s on one H100.", "bands that could complete a lower chain, in r²SCAN at the searches' cutoff, in our DFT code (111 atoms): 70 s on one H100."]}